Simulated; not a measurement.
{"formula": "HfIr3Al2", "space_group": "P4/mmm", "property": "plasma frequency and Fermi velocity", "method": {"name": "r²SCAN", "program": "The DFT code and BoltzTraP2 26.3.1", "known_error": "In our tests on 28 metals, its plasma frequencies missed the measured ones by 13% in the median and were mostly too high, most of all in the magnets Fe and FeSn, at 1.7 and 2.6 times the measured."}, "notes": ["BoltzTraP2 interpolated the bands from 225 irreducible k-points. The sums over the Fermi surface are at 300 K, without spin–orbit coupling. The plasma frequency is Drude's, unscreened. All electrons are taken to have one mean free path λ, which isn't calculated. Correlations that make electrons heavier are left out."], "values": {"plasma_frequency_eV": 5.76, "rms_fermi_velocity_1e5_m_per_s": 9.19, "resistivity_times_mean_free_path_1e-16_ohm_m2": 14.3, "lowest_plasma_frequency_eV": 5.58, "highest_plasma_frequency_eV": 6.1, "resistivity_times_mean_free_path_along_best_axis_1e-16_ohm_m2": 13.8, "resistivity_times_mean_free_path_along_worst_axis_1e-16_ohm_m2": 14.6}, "structure": {"cell": {"a": 2.972, "c": 9.962}, "sites": [["Hf", "1a", 0, 0, 0], ["Ir", "1d", 0.5, 0.5, 0.5], ["Ir", "2h", 0.5, 0.5, 0.1929], ["Al", "2g", 0, 0, 0.3447]], "relaxed_in": "r²SCAN", "starting_structure": "a calculated one from the Alexandria database"}, "ground_state": {"method": "r²SCAN", "program": "dft", "energy_above_hull_meV_per_atom": 12, "magnetic_order": "none"}, "notes_on_the_results": {"notes": ["The plasma frequency is 5.58 eV in the ab plane and 6.10 along c, with a root mean square of 5.76. On their own k-mesh, these sums have 0.22 states per eV and atom at the Fermi level.", "The resistivity times λ is 14.6 × 10⁻¹⁶ Ω m² in the ab plane and 13.8 along c, with a harmonic mean of 14.3."]}, "run_times": {"this_property": ["r²SCAN single point with band energies, 3 runs (6 atoms, 484 k-points): from 11 s (bands at 98 k-points) to 17 s (bands at 320 k-points) on 4 vCPUs (AMD EPYC), summing to 39 s.", "BoltzTraP2, band interpolation and Boltzmann transport, 2 runs (6 atoms, 7 bands): 9 s (98 irreducible k-points) and 9 s (225 irreducible k-points) on 4 vCPUs (AMD EPYC).", "Together these used 3.8 vCPU-minutes."]}}